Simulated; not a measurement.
{"subject": "In₂O₃ with Bi on 1.56% of the In sites (4.8×10²⁰ cm⁻³)", "series": ["Dopants on 1.56% of the In sites of In₂O₃ (4.8×10²⁰ cm⁻³)", "Bi on In in In₂O₃"], "host": {"name": "In₂O₃", "space_group": "Ia-3", "conventional_vectors_ang": {"a": [0.0, 0.0, -10.157], "b": [0.0, 10.157, 0.0], "c": [10.157, 0.0, 0.0]}, "about": "Its lattice was relaxed beforehand in our DFT code, with r²SCAN.", "conduction_edge_at": "Γ", "valence_edge_at": "0.19 of the way from Γ to H"}, "cell": {"about": "One neutral dopant in a periodic cell with the undoped lattice, so the dopants form an ordered array, all of them substitutional, with no pairs, clusters or compensating defects. It doesn't show whether so much can be dissolved, or how much of it would be active in a real sample. In particular, one neutral dopant can't form a negative DX centre by taking another's electron.", "formula": "In63O96Bi", "nearest_dopants_apart_ang": 14.4, "vectors_ang": [[0.0, 10.157, 10.157], [10.157, 0.0, 10.157], [10.157, 10.157, 0.0]]}, "structure": {"method": "r²SCAN in VASP 6.6.1 (our patched build), on a k-mesh of 3×3×3, through Γ, with our own optimiser. PBEsol first relaxed 12 starts with no symmetry in a cell of 80 atoms: the dopant on each of the 2 distinct sites, and on the best one or two, with its neighbours moved out or in, with a bond broken in either of two ways, and shaken. r²SCAN then relaxed the lowest few there, each with the symmetry that it nearly had, and the best once more with no symmetry and a bond stretched. That search was repeated in a cell of 40 atoms, where free electrons cost more, and its best form, if new, was tried too. The lowest, and up to five others that might be lower at this concentration, were then relaxed in this cell. A form with less symmetry is taken only if it's lower by about 0.03 eV. In r²SCAN, a dopant whose valence differs from the replaced atom's began with a moment, and unless one is given lost it, or was lower without it. A hybrid's own relaxation, which wasn't run, might trap a carrier that this leaves free.", "known_error": "The search can miss a lower form for a dopant with two or more spare electrons. ", "site": "In 8b, beside 6 O", "point_group": "-3", "keeps_the_site's_symmetry": true, "dopant's_move_ang": 0.0, "bonds_ang": ["O 2.320", "O 2.320", "O 2.320", "O 2.320", "O 2.320", "O 2.320"], "the_replaced_atom's_bonds_ang": ["O 2.183", "O 2.183", "O 2.183", "O 2.183", "O 2.183", "O 2.183"], "atoms_near_the_dopant_ang": ["Bi 0.000 0.000 0.000", "O 1.516 1.389 -1.076", "O -1.516 -1.389 1.076", "O 1.076 -1.516 -1.389", "O 1.389 -1.076 1.516", "O -1.076 1.516 1.389", "O -1.389 1.076 -1.516", "In 2.239 -0.029 -2.584", "In 0.029 2.584 -2.239", "In -2.239 0.029 2.584", "In -0.029 -2.584 2.239", "In -2.584 2.239 -0.029", "In 2.584 -2.239 0.029", "In -0.009 2.561 2.900", "In 2.900 -0.009 2.561", "In 2.561 2.900 -0.009", "In -2.561 -2.900 0.009", "In -2.901 0.009 -2.561", "In 0.009 -2.562 -2.901", "O 1.333 0.973 3.640", "O 0.973 3.640 1.333", "O 3.640 1.333 0.973", "O -3.640 -1.333 -0.973", "O -0.973 -3.640 -1.333", "O -1.333 -0.973 -3.640", "O 0.974 1.419 -3.763", "O 3.763 -0.974 -1.419", "O -0.974 -1.419 3.763", "O -3.763 0.974 1.419", "O 1.419 -3.763 0.974", "O -1.419 3.763 -0.974"], "other_forms": [{"energy_over_it_eV": 0.01, "site": "In 24d, beside 6 O", "point_group": "2", "keeps_the_site's_symmetry": true, "dopant's_move_ang": 0.03, "bonds_ang": ["O 2.251", "O 2.251", "O 2.326", "O 2.326", "O 2.361", "O 2.361"]}], "notes": ["Another site or form lies close, and the other methods might prefer it."]}, "lattice_strain": {"method": "r²SCAN in VASP 6.6.1 (our patched build): the doped cell's stress, less the undoped cell's and corrected for the plane waves' cutoff and the forces left on its atoms, over the host's stiffness. This is the strain that would free the cell, to first order, averaged over the dopant's orientations. It includes the free carriers' own effect. The bands below are at the undoped lattice, and the gap's further change is the undoped host's under this strain, in r²SCAN.", "known_error": "Against measured lattices, for 17 dopants in Si, Ge, diamond, GaAs, GaSb and two oxides, the median error in the strain over the dopants' density was 0.25 Å³, or 9%, with every sign right, which passed our check. In those oxides, Nb's in SrTiO₃ was 1% too large, and Sn's in In₂O₃ 37% too small. It has no layered host.", "mean_linear_strain_percent": 0.15, "linear_strain_over_the_dopants'_density_ang3": 3.14, "gap's_further_change_eV": -0.025}, "bands": {"method": "Each method is a self-consistent run in VASP 6.6.1 (our patched build) on the structure above, with a Gaussian smearing of 0.08 eV and no spin–orbit coupling. Our own script unfolds its orbitals by projecting them on the host's Bloch states. A doped cell's band edge is where most of the weight of the host's edge state has gone, so the dopant's own states may lie in the gap beyond it. Where the dopant splits degenerate states, an edge or valley is the mean of those that fold onto one k-point of the cell. Changes are from the same cell with no dopant, and an edge's own shift is against the mean potential at the cores of the host's atoms beyond the dopant's neighbours. A share on an atom is that of the weight within all the atoms' spheres. Carriers count as free where over half of their orbital (or 35%, if that gives a whole number of them) lies on the host's few states nearest the edge, or nearly all on its nearest dozen, and the edge itself holds some. Two filled orbitals that share one such state evenly count as one. The plane waves reach 430 eV, with the PAW files Bi_d_GW, In_d_GW and O_GW. The array folds host states near the conduction edge onto each other, and the dopant's self-consistent potential mixes them. The scattering potential is the root-mean-square matrix element between those that first become nearly level, about 0.99 eV from the edge and 0.54 Å⁻¹ apart, times the cell's volume. Where a second band is nearly level at the same wavevector, the mean includes the element with it too, which may be zero by symmetry. In the Born approximation the rate of scattering between them goes as its square. It isn't a mobility, and says nothing of scattering between other states. It's left out where the dopant mixes them strongly with further levels. Levels are from the doped cell's valence edge, and their ranges are over the k-points that were run. The dopant's own are the states with over a quarter of their weight on it, within the energies that were looked at. For these levels, an edge that isn't well defined is taken as the undoped cell's, aligned by the potential at the cores, or, in a cell with no free carriers or partly filled band, as its lowest empty level, if that is higher.", "known_error": "Which of a dopant's carriers are bound, and its own levels, weren't checked against measurements, and one dopant in a cell can't be a mixture of charge states. Mo on 6.25% of In₂O₃'s In sites has no free electrons here in HSE06, though measured Mo-doped films have 2 to 5×10²⁰ cm⁻³. In our tests on F in ZnO and Al in Si, a cutoff of 620 eV with finer grids moved the meta-GGAs' change of gap, Fermi level and mass by at most 1%. For Al in 54 atoms of Si, a finer k-mesh moved HSE06's by 3%, 1% and under 1%. The array's shape matters. For 147 dopants in two shapes of cell, scaled to one concentration, r²SCAN's change of gap differed by a median of 0.012 eV (28% of it), and for one in ten by over 0.04 eV, or more than its own size. ", "r²SCAN, a meta-GGA": {"k_mesh": "3×3×3, through Γ", "spin": "It was run without spin.", "outcome": "It gives no free carriers.", "undoped_gap_eV": 1.647, "conduction_edge": {"note": "It isn't well defined, since the dopant spreads its weight over levels that lie well apart.", "split_between": [{"shift_eV": -0.823, "weight_percent": 29}, {"shift_eV": 0.271, "weight_percent": 70}]}, "valence_edge": {"shift_eV": -0.013, "weight_kept_percent": 99, "on_the_dopant_percent": 0.1}, "gap_between_the_cell's_filled_and_empty_bands_at_the_k_points_run_eV": 0.947, "conduction_band_at_the_level_that_one_electron_for_each_dopant_would_reach": {"slope_over_the_undoped_band's": 0.93, "with_only_the_seven_nearest_put_down_to_the_array": 0.94, "with_the_array's_own_slowing": 0.87, "weight_kept_percent": 88, "on_the_dopant_percent": 1.4, "mostly_in_its_shell": "s", "on_the_replaced_atom_when_undoped_percent": 0.9}, "impurity_bands_in_the_gap": [{"mean_eV": 0.96, "range_eV": [0.84, 0.98], "filled_percent": 100, "on_the_dopant_percent": 24, "on_its_neighbours_percent": 58, "can_hold_electrons": 2}], "energies_looked_at_eV": [-1.1, 5.4]}, "TASK, a meta-GGA made for band gaps": {"k_mesh": "3×3×3, through Γ", "spin": "It was run without spin.", "outcome": "It gives no free carriers.", "undoped_gap_eV": 2.666, "gap_change_eV": 0.177, "conduction_edge": {"shift_eV": 0.165, "weight_kept_percent": 87, "on_the_dopant_percent": 2.4, "split_between": [{"shift_eV": -1.638, "weight_percent": 13}, {"shift_eV": 0.165, "weight_percent": 86}]}, "valence_edge": {"shift_eV": -0.012, "weight_kept_percent": 99, "on_the_dopant_percent": 0.1}, "gap_between_the_cell's_filled_and_empty_bands_at_the_k_points_run_eV": 1.744, "conduction_band_at_the_level_that_one_electron_for_each_dopant_would_reach": {"slope_over_the_undoped_band's": 0.96, "with_only_the_seven_nearest_put_down_to_the_array": 0.96, "with_the_array's_own_slowing": 0.91, "weight_kept_percent": 92, "on_the_dopant_percent": 0.9, "mostly_in_its_shell": "s", "on_the_replaced_atom_when_undoped_percent": 0.9}, "scattering_potential_for_electrons_eV_ang3": 160.0, "impurity_bands_in_the_gap": [{"mean_eV": 1.09, "range_eV": [1.04, 1.1], "filled_percent": 100, "on_the_dopant_percent": 25, "on_its_neighbours_percent": 61, "can_hold_electrons": 2}], "energies_looked_at_eV": [-1.1, 6.3], "notes": ["The cell's own gap is narrower than that between these edges, since other states lie between them."]}, "LAK, a meta-GGA made for gaps and bonding": {"k_mesh": "3×3×3, through Γ", "spin": "It was run without spin.", "outcome": "It gives no free carriers.", "undoped_gap_eV": 1.917, "conduction_edge": {"note": "It isn't well defined, since the dopant spreads its weight over levels that lie well apart.", "split_between": [{"shift_eV": -1.016, "weight_percent": 23}, {"shift_eV": 0.236, "weight_percent": 76}]}, "valence_edge": {"shift_eV": -0.013, "weight_kept_percent": 99, "on_the_dopant_percent": 0.1}, "gap_between_the_cell's_filled_and_empty_bands_at_the_k_points_run_eV": 1.139, "conduction_band_at_the_level_that_one_electron_for_each_dopant_would_reach": {"slope_over_the_undoped_band's": 0.94, "with_only_the_seven_nearest_put_down_to_the_array": 0.94, "with_the_array's_own_slowing": 0.88, "weight_kept_percent": 89, "on_the_dopant_percent": 1.3, "mostly_in_its_shell": "s", "on_the_replaced_atom_when_undoped_percent": 1.0}, "impurity_bands_in_the_gap": [{"mean_eV": 1.01, "range_eV": [0.91, 1.03], "filled_percent": 100, "on_the_dopant_percent": 24, "on_its_neighbours_percent": 59, "can_hold_electrons": 2}], "energies_looked_at_eV": [-1.2, 5.7]}, "no_result": {"HSE06": "It wasn't run in this cell."}, "agreement": "The methods agree on the number of free carriers."}, "run_times": ["PBEsol relaxation of a doped cell in VASP, 24 runs (40 to 80 atoms): 103 to 1,033 s each on 8 vCPUs (AMD EPYC, Intel Xeon).", "r²SCAN relaxation of a doped cell in VASP, 8 runs (40 to 160 atoms): 747 to 12,685 s each on 32 vCPUs (AMD EPYC, Intel Xeon).", "r²SCAN relaxation of a doped cell in VASP, 3 runs (40 atoms): 925 to 3,361 s each on 16 vCPUs (Intel Xeon).", "r²SCAN bands of the doped cell in VASP (160 atoms): 4,359 s on 32 vCPUs (AMD EPYC).", "r²SCAN bands of the undoped cell in VASP (160 atoms): 5,321 s on 32 vCPUs (Intel Xeon).", "TASK bands of the doped cell in VASP (160 atoms): 8,921 s on 32 vCPUs (AMD EPYC).", "TASK bands of the undoped cell in VASP (160 atoms): 5,901 s on 32 vCPUs (AMD EPYC).", "LAK bands of the doped cell in VASP (160 atoms): 8,433 s on 32 vCPUs (AMD EPYC).", "LAK bands of the undoped cell in VASP (160 atoms): 6,269 s on 32 vCPUs (AMD EPYC).", "r²SCAN stress of the doped cell in VASP (160 atoms): 4,322 s on 32 vCPUs (Intel Xeon).", "r²SCAN stress of the undoped cell in VASP (160 atoms): 5,708 s on 32 vCPUs (Intel Xeon)."]}